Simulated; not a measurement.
{"formula": "NbCo2Al3", "space_group": "P4/mmm", "property": "magnetic moments under pressure", "method": {"name": "r²SCAN, from cells of slightly less and more volume with the shape and atoms relaxed, at 0 K", "program": "dft", "known_error": "In our tests of r²SCAN on three strongly magnetic metals, the net moment's fall with pressure was within 12% of the measured one in two of them, but three times too small in YFe₂, and in 29 crystals whose d ln m/d ln V was 1 or more, another meta-GGA found no magnetic order in half, and typically differed by a factor of two in the rest."}, "notes": ["The remaining notes are on the crystal's structure and ground state.", "r²SCAN puts the magnetic metals Cr, Fe and Co too low in energy beside many of their compounds, so one that has been made can seem unstable, most of all where that element is among its competing phases.", "r²SCAN can give a metal moments that are too large, or that the real one lacks, and can choose the wrong order."], "caution": "The crystal's structure or ground state is in some doubt; see the notes after the results.", "values": {"log_moment_slope_with_log_volume": 3.25, "hydrostatic_bulk_modulus_GPa": 165}, "structure": {"cell": {"a": 2.853, "c": 9.675}, "sites": [["Nb", "1a", 0, 0, 0], ["Co", "2g", 0, 0, 0.3526], ["Al", "1d", 0.5, 0.5, 0.5], ["Al", "2h", 0.5, 0.5, 0.2102]], "relaxed_in": "r²SCAN", "starting_structure": "a calculated one from the Alexandria database"}, "ground_state": {"method": "r²SCAN", "program": "dft", "energy_above_hull_meV_per_atom": 25, "magnetic_order": "antiferromagnetic"}, "notes_on_the_results": {"notes": ["With 2% less and more volume (steps of 0.02 in ln V), and the shape and atoms relaxed, in the same magnetic order, the pressure changes by +3.43 and −3.15 GPa, which is a bulk modulus of 165 GPa. Each 1% of volume changes a by 0.31% and c by 0.37%.", "The integral of the spin density's size, which is 0.29 μB per atom, changes by −6.47% when squeezed and by +6.53% when stretched, so d ln m/d ln V is 3.25.", "The remaining notes are on the crystal's structure and ground state.", "In its magnetic order, a distortion strains the crystal by up to 0.7%, which is averaged out in the structure that is given."]}, "run_times": {"this_property": ["r²SCAN relaxation in a fixed cell, 6 runs (12 atoms, 540 k-points, spin-polarised): from 20 s (2 steps) to 34 s (4 steps) on 16 vCPUs (AMD EPYC), summing to 2.8 min."]}}